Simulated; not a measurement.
{"formula": "MgIn2GeN4", "space_group": "I-42m", "property": "elastic stiffness", "method": {"name": "r²SCAN, from the stresses under strains of about 1% with the atoms relaxed, at 0 K", "program": "dft", "known_error": "In our tests of r²SCAN on semiconductors and insulators without moments, the bulk modulus was typically 6% from the measured one (167 crystals), and the shear modulus 4%, mostly too high (57)."}, "notes": ["The constants are the independent ones, in Voigt's notation, with x along a and y in the plane of a and b.", "The first three moduli are a polycrystal's, as Hill's means of Reuss's and Voigt's bounds, and they give the sound speeds and the Debye temperature. The hydrostatic bulk modulus is a single crystal's, in the limit of zero pressure. The minimum conductivity is Cahill's estimate of what vibrations alone would carry in the same solid fully disordered, at high temperature, and isn't the crystal's.", "An elastically stable crystal can still have unstable vibrations.", "The remaining notes are on the crystal's structure and ground state.", "The gap in r²SCAN is typically 20 to 30% too narrow, by our tests."], "values": {"bulk_modulus_GPa": 149, "shear_modulus_GPa": 69.7, "young_modulus_GPa": 181, "poisson_ratio": 0.3, "elastically_stable": true, "elastic_constants_GPa": {"C11": 211, "C12": 113, "C13": 127, "C33": 186, "C44": 107, "C66": 95.1}, "density_g_per_cm3": 5.84, "hydrostatic_bulk_modulus_GPa": 149, "bulk_modulus_bounds_GPa": [149, 149], "shear_modulus_bounds_GPa": [61.5, 77.8], "universal_anisotropy_index": 1.3, "bulk_over_shear_modulus": 2.14, "young_moduli_along_x_y_z_GPa": [119, 119, 87.2], "linear_compressibilities_along_x_y_z_per_TPa": [2.11, 2.11, 2.49], "longitudinal_sound_speed_km_per_s": 6.44, "transverse_sound_speed_km_per_s": 3.45, "mean_sound_speed_km_per_s": 3.86, "debye_temperature_K": 481, "minimum_lattice_thermal_conductivity_W_per_m_K": 1.3}, "structure": {"cell": {"a": 4.838, "c": 9.295}, "sites": [["Mg", "2a", 0, 0, 0], ["In", "4d", 0, 0.5, 0.25], ["Ge", "2b", 0, 0, 0.5], ["N", "8i", 0.2295, 0.2295, 0.3891]], "relaxed_in": "r²SCAN", "starting_structure": "a calculated one from the Alexandria database"}, "ground_state": {"method": "r²SCAN", "program": "dft", "energy_above_hull_meV_per_atom": 40, "magnetic_order": "none"}, "run_times": {"this_property": ["r²SCAN relaxation in a fixed cell for the elastic constants, 4 runs (8 atoms, 200 k-points, 5 steps): 25 to 48 s each on 4 vCPUs (Intel Xeon), summing to 2.2 min."]}}